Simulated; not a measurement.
{"formula": "MgSiP2", "space_group": "I-42d", "property": "relaxed structure and ground state", "method": {"name": "LDA", "program": "dft", "in_general": "The crystal is relaxed with density functional theory in a plane-wave PAW code, using LDA, the local density approximation, with spin. DFT starts from a learned potential's guess (PET-MAD or PET-OMat) where that lies near the starting structure, and from the starting structure too where the guess goes far. A few collinear magnetic orders are tried wherever a moment survives, and the relaxation keeps the starting symmetry unless such an order lowers it. All this is at 0 K, for perfectly ordered crystals, without zero-point energy, spin–orbit coupling, a Hubbard U or long-range dispersion forces.", "caveats": ["Its PAW files were made for PBE, and in tests two programs' LDA formation energies typically differed by 0.01 eV per atom, and by 0.02 in oxides."]}, "values": {"volume_Å3_per_atom": 20.26, "density_g_per_cm3": 2.34, "formation_energy_eV_per_atom": -0.43, "band_gap_eV": 1.12, "least_direct_gap_eV": 1.12, "magnetic_order": "none"}, "structure": {"cell": {"a": 5.68, "c": 10.051}, "sites": [["Mg", "4a", 0, 0, 0], ["Si", "4b", 0, 0, 0.5], ["P", "8d", 0.2914, 0.25, 0.125]], "relaxed_in": "LDA", "starting_structure": "a calculated one from the Open Quantum Materials Database", "before_relaxation": {"space_group": "I-42d", "cell": {"a": 5.737, "c": 10.253}, "sites": [["Mg", "4a", 0, 0, 0], ["Si", "4b", 0, 0, 0.5], ["P", "8d", 0.2911, 0.25, 0.125]]}}, "notes_on_the_results": {"notes": ["Relaxed MgSiP₂: space group I-42d, 8 atoms in the primitive cell, 20.26 Å³ per atom, 2.34 g/cm³", "Neighbours: Mg has 4 P at 2.52 Å [MgP₄ tetrahedron, angles 104 to 120°]. Si has 4 P at 2.24 Å [SiP₄ tetrahedron]. P has 2 Si at 2.24 Å (116° apart) and 2 Mg at 2.52 Å. The shortest Mg–Mg distance is 3.79 Å, Mg–Si 3.79 Å and Si–Si 3.79 Å.", "Formation energy: −0.430 eV per atom, from hcp Mg (space group P6_3/mmc), Si (space group Fd-3m) and black P (space group Cmce; measured enthalpies start from red P or else from white P, which lies higher).", "Magnetism: no moments survive from a start with parallel spins.", "Band gap (LDA): 1.12 eV, direct, at Γ."]}, "run_times": {"this_calculation": ["LDA single point, 2 runs (8 atoms): 7 s (245 k-points) and 10 s (75 k-points, spin-polarised) on 4 vCPUs (Intel Xeon).", "LDA relaxation (8 atoms, 75 k-points, 4 steps): 21 s on 4 vCPUs (Intel Xeon).", "LDA single point with band energies, 2 runs (8 atoms, 75 k-points): 5 s (bands at 3 k-points) and 12 s (bands at 50 k-points) on 4 vCPUs (Intel Xeon).", "Together these used 3.7 vCPU-minutes."]}}